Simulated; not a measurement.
{"formula": "Cr5S8", "space_group": "C2/m", "property": "surface energy and work function", "of": {"face": "(0 0 1)", "terminations": ["2 S, with 3 Cr at 1.02 Å beneath it as cut", "2 S, with 2 Cr at 1.05 Å beneath it as cut"]}, "method": {"name": "r²SCAN on a slab", "program": "dft", "known_error": "In our r²SCAN tests on four faces of Fe and Ni, work functions were 0.25 to 1.0 eV too low, and Fe's mean surface energy matched measurement; other magnets' are untested."}, "notes": ["The slab was started in the crystal's magnetic order, and no other was tried at the face.", "The surface stress is rough: in our test on one face of a metal, it went from 0.8 to 1.9 N/m with the mesh and the thickness.", "The moments are sizes, for each element's outermost atoms, however deep those lie. Each is within a sphere whose radius is about 0.4 of its atom's shortest bond, so a change in that bond at the face changes the value by that alone.", "The cut breaks 13.3 Cr–S (2.33 to 2.44 Å) bonds per nm², for the two new faces together.", "The slab's two sides differ, so its energy and stress are their means, and any pair of numbers is in the order of the terminations.", "The slab is bare and stoichiometric. A learned potential (PET-OMat) chose its cut and starting positions, from which r²SCAN relaxed it, with its middle held. A reconstruction may have been missed, and no other thickness was tried.", "The remaining notes are on the crystal's structure and ground state.", "Without a U, r²SCAN can turn an insulating sulfide or selenide with moments into a metal, as r²SCAN did GaV₄S₈ in our tests, though most such metals had no gap in HSE06 either.", "r²SCAN can give a metal moments that are too large, or that the real one lacks, and can choose the wrong order.", "r²SCAN's large moments on Cr made several metals' volumes over 5% too large in our tests."], "caution": "The crystal's structure or ground state is in some doubt; see the notes after the results.", "structure": {"cell": {"a": 10.976, "b": 6.868, "c": 8.033, "beta": 131.8}, "sites": [["Cr", "2a", 0, 0, 0], ["Cr", "4h", 0, 0.2725, 0.5], ["Cr", "4i", 0.2662, 0, 0.0059], ["S", "4i", 0.0207, 0, 0.3224], ["S", "4i", 0.4581, 0, 0.6722], ["S", "8j", 0.213, 0.2389, 0.1702]], "relaxed_in": "r²SCAN", "starting_structure": "a calculated one from the Materials Project", "slab": {"atoms": 26, "thickness_A": 12.0, "surface_cell": {"a": 6.47, "b": 6.47, "gamma": 115.9}}}, "values": {"mean_surface_energy_J_per_m2": 0.85, "work_function_eV": [5.63, 6.0], "mean_tensile_surface_stress_averaged_over_directions_N_per_m": 0.0, "outer_atoms_move_out_from_slab_middle_A": [{"S": -0.01}, {"S": 0.02}], "moment_within_spheres_of_topmost_atoms_μB": [{"Cr": 2.58}, {"Cr": 2.36}], "their_moment_within_spheres_in_the_crystal_μB": [{"Cr": 2.58}, {"Cr": 2.58}]}, "ground_state": {"method": "r²SCAN", "program": "dft", "energy_above_hull_meV_per_atom": 29, "magnetic_order": "ferrimagnetic", "kind_of_order_is_decided_in_this_method": false}, "notes_on_the_results": {"notes": ["The remaining notes are on the crystal's structure and ground state.", "Learned potentials relaxed some other structures of this formula and put them higher, and DFT didn't calculate them, so one may still be lower.", "The magnetic order is undecided, since the lowest states are too close to rank with confidence.", "Against the structure on which the magnetic orders were first compared, the lowest one's relaxation strains the crystal by up to 1.8% and shifts atoms by up to 0.06 Å."]}, "run_times": {"this_property": ["The learned potential PET-OMat, first guess at the structure, which DFT may not use (13 atoms): 12 s on 4 vCPUs (AMD EPYC).", "The learned potential PET-OMat, screening and relaxations of candidate slabs, 3 runs (at most 96 atoms): from 81 s (1 face) to 3.8 min (14 faces) on 16 vCPUs (AMD EPYC), summing to 6.7 min.", "r²SCAN relaxation in a fixed cell, 4 runs (spin-polarised, cell with vacuum): from 62 s (26 atoms, 36 k-points, 6 steps) to 3.6 min (52 atoms, 24 k-points, 7 steps) on 16 vCPUs (AMD EPYC), summing to 7.0 min.", "r²SCAN single point, 8 runs (spin-polarised): from 39 s (13 atoms, 768 k-points) to 2.4 min (26 atoms, 480 k-points) on 16 vCPUs (AMD EPYC), summing to 11 min.", "Together these used 6.6 vCPU-hours.", "These runs were for 4 cuts of its faces together."]}}